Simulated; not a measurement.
{"formula": "Sb4Se3S3", "space_group": "Pmc2_1", "property": "Seebeck coefficient against doping and temperature", "of": {"carriers": "electrons"}, "method": {"name": "Boltzmann equation at a constant relaxation time, on HSE06's bands with spin–orbit coupling, as our own script fitted them to its levels and r²SCAN's", "program": "The DFT code and BoltzTraP2 26.3.1", "known_error": "In our only tests with gaps over 1 eV in r²SCAN, on three oxides and TiCoSb, whose gaps reach 2.2 eV, it fell short of all 14 measured coefficients, typically by a third. Our checks add no k-points between the lines that a note describes, so a value can occasionally be off by several times what they show, above all where many bands cross near an edge, as in a supercell."}, "notes": ["Each mass is that of one parabolic band with as many electrons and the same conductivity or Seebeck coefficient.", "While one sign of carrier conducts, the coefficient depends on how the relaxation time changes with energy, and not on its length. The second set of values has scattering in proportion to the density of states, which in doped crystals missed measurements by more, nearly always falling short, and sometimes had the wrong sign.", "The highest power factor is sought among the dopings of 10¹⁷ to 10²¹ per cm³ that give the coefficient the carriers' own sign, and leave the Fermi level within 0.5 eV of the gap.", "Doping only moves the Fermi level in the static crystal's bands, which is crude at 10²¹ per cm³. Phonon drag and polarons are left out, and whether the crystal can be so doped or so heated isn't calculated.", "The remaining notes are on the crystal's structure and ground state.", "Without spin–orbit coupling, a narrow gap in r²SCAN+rVV10 of a compound of Sb, Te, Hg or Tl can be too wide as well as too narrow."], "caution": "Some of these results are doubtful; see the notes after them.", "values": {"net_doping_per_cm3": [1e+18, 1e+19, 1e+20, 1e+21], "seebeck_coefficient_microvolt_per_K": {"300 K": [-493, -300, -130, -11], "600 K": [-579, -381, -188, -30], "900 K": [-618, -420, -224, -55]}, "seebeck_coefficient_with_scattering_by_density_of_states_microvolt_per_K": {"300 K": [-414, -226, -97, -3], "600 K": [-528, -332, -153, -2], "900 K": [-578, -380, -189, -12]}, "seebeck_coefficient_by_axis_microvolt_per_K": {"a": {"300 K": [-494, -301, -130, -12], "600 K": [-580, -382, -190, -26], "900 K": [-619, -421, -224, -45]}, "b": {"300 K": [-495, -305, -138, 0], "600 K": [-576, -378, -181, -39], "900 K": [-609, -412, -215, -82]}, "c": {"300 K": [-452, -258, -94, null], "600 K": [-561, -365, -188, null], "900 K": [-647, -452, -270, null]}}, "conductivity_over_relaxation_time_1e18_per_ohm_m_s": {"300 K": [0.069, 0.69, 6.5, 37], "600 K": [0.062, 0.62, 5.9, 35], "900 K": [0.055, 0.55, 5.2, 33]}, "conductivity_over_relaxation_time_by_axis_1e18_per_ohm_m_s": {"a": {"300 K": [0.17, 1.7, 16, 97], "600 K": [0.15, 1.5, 15, 91], "900 K": [0.14, 1.4, 13, 83]}, "b": {"300 K": [0.033, 0.32, 3.2, 11], "600 K": [0.03, 0.3, 2.9, 12], "900 K": [0.026, 0.25, 2.4, 13]}, "c": {"300 K": [0.0056, 0.053, 0.36, 2.4], "600 K": [0.0038, 0.037, 0.33, null], "900 K": [0.0034, 0.034, 0.32, null]}}, "undoped_seebeck_coefficient_microvolt_per_K": {"900 K": -483}, "undoped_seebeck_coefficient_with_scattering_by_density_of_states_microvolt_per_K": {"900 K": -733}, "undoped_seebeck_coefficient_by_axis_microvolt_per_K": {"a": {"900 K": -626}, "b": {"900 K": -60}, "c": {"900 K": 22}}, "undoped_conductivity_over_relaxation_time_1e18_per_ohm_m_s": {"900 K": 0.0023}, "undoped_conductivity_over_relaxation_time_by_axis_1e18_per_ohm_m_s": {"a": {"900 K": 0.0052}, "b": {"900 K": 0.0015}, "c": {"900 K": 0.00022}}, "undoped_carriers_of_each_sign_per_cm3": {"900 K": 3.3e+16}, "fermi_level_above_the_conduction_band_bottom_eV": {"300 K": [-0.08, -0.01, 0.07, 0.34], "600 K": [-0.22, -0.1, 0.04, 0.33], "900 K": [-0.38, -0.2, -0.01, 0.31]}, "conductivity_mass_in_electron_masses": {"300 K": [0.41, 0.41, 0.43, 0.77], "600 K": [0.45, 0.46, 0.47, 0.8], "900 K": [0.51, 0.52, 0.54, 0.85]}, "seebeck_mass_in_electron_masses": {"300 K": [1.0, 1.0, 1.1, 0.36], "600 K": [0.97, 0.97, 0.93, 0.5], "900 K": [0.88, 0.88, 0.85, 0.62]}, "highest_power_factor_over_relaxation_time_1e10_W_per_m_K2_s": {"300 K": 11, "600 K": 21, "900 K": 28}, "doping_at_that_power_factor_per_cm3": {"300 K": 8e+19, "600 K": 1e+20, "900 K": 2e+20}, "seebeck_coefficient_at_that_power_factor_microvolt_per_K": {"300 K": -144, "600 K": -173, "900 K": -179}, "gap_of_these_bands_eV": 1.4}, "structure": {"cell": {"a": 3.913, "b": 11.407, "c": 11.611}, "sites": [["Sb", "2a", 0, 0.0885, 0], ["Sb", "2a", 0, 0.2937, 0.3222], ["Sb", "2b", 0.5, 0.2098, 0.6225], ["Sb", "2b", 0.5, 0.4212, 0.9395], ["Se", "2a", 0, 0.049, 0.6869], ["Se", "2a", 0, 0.3815, 0.5285], ["Se", "2b", 0.5, 0.1233, 0.4152], ["S", "2a", 0, 0.3099, 0.8472], ["S", "2b", 0.5, 0.1968, 0.0932], ["S", "2b", 0.5, 0.4454, 0.2651]], "relaxed_in": "r²SCAN+rVV10", "starting_structure": "a calculated one from the Materials Project"}, "ground_state": {"method": "r²SCAN+rVV10", "program": "dft", "energy_above_hull_meV_per_atom": 7, "magnetic_order": "none"}, "notes_on_the_results": {"notes": ["The bands are r²SCAN's, corrected by a fit to HSE06's own levels at 34 k-points. Near the edges the fit misses a point that is left out of it by about 5 meV, on average.", "The bands have a gap of 1.40 eV, against a gap of 1.11 eV in r²SCAN with spin–orbit coupling.", "Within 0.3 eV of their bottom, the conduction bands have minima at the zone-boundary point k = (0, 0.5, 0) (one valley) and at the zone-boundary point k = (0, 0.5, 0) (one valley, 0.06 eV higher). Here k is in the reciprocal axes of the conventional cell. Valleys with a barrier of under 15 meV between them count as one. Where two bands cross, the interpolation can make the crossing look like a valley.", "The sums count the calculated bands' states within 1.2 eV of the band edges, with BoltzTraP2's limit on the Fermi function's argument (fd._FD_XMAX) set to 60. For the second set, our script finds the mean squared velocity at each energy in bins of 0.005 meV, on up to eight randomly shifted k-meshes.", "BoltzTraP2 interpolated the bands from 277 k-points that symmetry leaves distinct, and misses further points near the edges by about 2 meV. The crystal's lattice planes lie up to 11.6 Å apart, so each k-point near a band edge was put on a line of 12 across the zone, at right angles to those planes. As a check, the sums were repeated with lines of half as many, and with a Fourier series that is smoother from one line to the next, each time with other random shifts. That changes the given tables of Seebeck coefficients and conductivities by 5% or less, with a coefficient's size taken as at least 86 μV/K and at most 500. Any that it changes by over 5%, or doesn't give, is null, as is an axis's coefficient wherever its conductivity is. So is any mass or power factor that rests on one, or itself changes by over 10%, or whose best doping isn't settled.", "The undoped values hang on the gap, and the coefficient above all on the assumption that electrons and holes have the same relaxation time. At 900 K they hold only for a perfect crystal, since a real one's defects can outnumber so few carriers. At 300 and 600 K so few carriers cross the gap that they aren't given.", "The values without an axis are for grains of all orientations side by side. It can conduct under 5% as well along c as it does at best, so the coefficient there is of little use, and a few carriers of the other sign can set it."]}, "run_times": {"this_property": ["r²SCAN single point, 2 runs (20 atoms): 11 s (20 k-points) and 1.7 min (90 k-points) on 4 vCPUs.", "r²SCAN single point with band energies, 2 runs (20 atoms, 20 k-points): 28 s (bands at 51 k-points) and 37 s (bands at 60 k-points) on 16 vCPUs.", "r²SCAN single point with band energies (20 atoms, 20 k-points, bands at 13 k-points): 23 s on 4 vCPUs (AMD EPYC 9R45).", "r²SCAN+SOC single point with band energies, 8 runs (20 atoms, 20 k-points): from 36 s (bands at 4 k-points) to 2.9 min (bands at 60 k-points) on 16 vCPUs, summing to 13 min.", "Gaussian-process model of a hybrid's correction to the bands, 3 runs: 2 s each on 4 vCPUs (AMD EPYC), summing to 6 s.", "HSE06+SOC single point with band energies, 4 runs (20 atoms, 6 k-points, light settings): from 3.5 min (bands at 6 k-points) to 7.8 min (bands at 9 k-points) on 32 vCPUs (AMD EPYC), summing to 23 min.", "BoltzTraP2, band interpolation and Boltzmann transport, 3 runs (20 atoms, 36 bands): from 37 s (277 irreducible k-points) to 48 s (214 irreducible k-points) on 4 vCPUs (AMD EPYC), summing to 2.2 min.", "BoltzTraP2, band interpolation and search for valleys (20 atoms, 36 bands, 163 irreducible k-points): 4 s on 4 vCPUs (AMD EPYC).", "Together these used 16 vCPU-hours."]}}